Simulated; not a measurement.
{"kind": "the pinning of a ferroelectric domain wall by a point defect", "material": "GaN", "phase": "wurtzite (P6₃mc), whose non-polar parent has flat hexagonal layers. That phase is assumed, and needn't be the stable one, nor switch in practice", "condition": "on its own relaxed lattice", "wall": "180° wall on (10-10), the zigzag inversion boundary IDB*", "defect": "In in place of Ga, neutral", "site": "at (0.333, 0.667, 0) of the non-polar parent's cell", "method": "Plane-wave PAW DFT at 0 K, with no applied field and no zero-point energy, in our DFT code, whose builds are named with the runs below. The main method is r²SCAN+rVV10, on whose forces the structures were relaxed. The periodic cell has 216 sites and two walls, and is 25 Å long. Its vectors are held at the clean cell's, midway through a step. The defect repeats every 9.5 Å along the wall, one to 99 Å², and every energy is for that area. One wall was put at 4 places, 2.8 Å apart. At each, the defect began on its own site, wherever the switching had carried that, and its diffusion wasn't searched. Deep in a domain the defect lies 7.3 Å or more from either wall. Each time DFT relaxed it, the learned potential PET-MAD then relaxed 11 shaken copies, and DFT tried the lowest other forms that it found, and those from the wall's other places, if any. A wall's stated distance leaves out any slide or lean of under a fifth of a step. At its lowest place, the host's moves and any empty site count from a clean cell whose wall lies only about there, which can shift them by 0.1 Å or more. A climbing elastic band joins each place to the next. It began on the clean wall's path, and on another too where PET-MAD found a lower one from other orders of the moving rows. The wall was held flat, so that all the rows of atoms in one plane reverse together, and PET-MAD proposed the band's steps. A wall that moves row by row meets lower barriers. The values in r²SCAN, PBEsol, LDA and HSE06 are single points on the main method's structures, stretched to each one's own lattice, which tend to agree better than separate relaxations would. Our DFT code's energies are on a shifted 2×2×1 k-mesh, at a cutoff of 540 eV (510 in HSE06). Its search for lower electronic states was on for each of those points, which were closed shells, without spin.", "numerical_checks": "For 55 cases in AlN, GaN and ZnO, a cell of 1.5 or 2 times the area, with longer columns, changed 54 bindings by 0.012 eV on average (7% of their mean size, and 0.15 eV at most, though some under 0.04 eV rose by half or more), and one by 0.22 eV, or 46% (GaN's N vacancy with a charge of +3, which took another form in the wider cell). But the barrier through the defect, less the clean wall's, fell in 46 of the 47 that have one, on average by about 100% of its mean size, and in nine enough to change its sign. For three defects in PbTiO₃, at 2.25 times the area, those two changes were 27% and 87%. For six at HfO₂'s Pbca wall, at twice the area, they were 7% and 104%, and for a charged vacancy the second changed sign. At another of HfO₂'s (010) walls three bindings fell by 8 to 38%, most for a charged vacancy that had held the wall partway through a step. So barriers, and such bindings, hold only for the cell that is named. Other walls of fluorites, and the niobates, hadn't been compared so. In 16 cases VASP's bindings on the same structures differed by 4% on average. Three times as many shaken copies changed none of 15 defects in AlN, HfO₂ and PbTiO₃ by over 1 meV, but shakes can miss a lower form altogether. Only fluorites can have had such starts, and the method says if they did. ", "series": ["The 180° wall on (10-10), the zigzag inversion boundary IDB*, in GaN, on its own relaxed lattice, with a defect at (0.333, 0.667, 0) of the non-polar parent's cell, in a supercell of 216 sites, changing the defect"], "lab_check": "No measured barrier or binding energy was found, nor any directly measured wall energy, so those are unchecked. The main method met five of six marks on walls' structure and gap, which were set beforehand. At GaN's (10-10) wall one domain's Ga layers lie 7.5 pm along c from the other's N layers, against a measured 8 ± 1 (7% less), and the wall expands by 4.7 pm, against 0 ± 4, which is the miss (1.7% of the planes' spacing; Labat et al., doi:10.1021/acsnano.5b03857). That plane is lower than (11-20), as is seen. The gap there is unchanged within 0.4%, where luminescence suggests a fall of 0.55% (arXiv:1607.04036). That met its mark only barely, so small changes of a gap shouldn't be trusted. In GaN with 31% Sc, the steps between facing columns are 2% larger for the metals, and 15% smaller for N, than those imaged in a film that its authors modelled at that share (arXiv:2312.08645).", "frame": "The wall lies in the xy plane, with the domain A above it and B below, and a step moves it upwards, so that B grows. From the non-polar parent, A's cations are shifted against its anions towards +x, and B's towards −x, and at a 90° wall both towards +z as well. A row is a line of atoms along x.", "meanings": "The binding energy is how far the lowest of the wall's places lies below the defect deep in the domain that it prefers. It's about zero or negative for a defect that repels the wall. The highest climb is the largest rise from any place to a later one as the wall passes, where steps beyond those calculated are taken to have the clean barrier.", "binding_energy_eV": {"r²SCAN+rVV10": 0.007, "r²SCAN": 0.008, "PBEsol": 0.007, "LDA": 0.007, "HSE06": 0.007}, "energy_deep_in_B_less_that_deep_in_A_eV": {"r²SCAN+rVV10": 0.0, "r²SCAN": 0.0, "PBEsol": 0.0, "LDA": 0.0, "HSE06": 0.0}, "clean_wall's_barrier_eV": {"r²SCAN+rVV10": 3.439, "r²SCAN": 3.418, "PBEsol": 3.305, "LDA": 3.459, "HSE06": 3.425}, "barrier_of_the_step_through_the_defect_upwards_and_downwards_eV": {"r²SCAN+rVV10": [3.647, 3.564], "r²SCAN": [3.629, 3.554], "PBEsol": [3.5, 3.423], "LDA": [3.659, 3.578], "HSE06": [3.633, 3.567]}, "highest_climb_to_pass_the_defect_upwards_and_downwards_eV": {"r²SCAN+rVV10": [3.672, 3.665], "r²SCAN": [3.661, 3.653], "PBEsol": [3.525, 3.518], "LDA": [3.684, 3.677], "HSE06": [3.67, 3.663]}, "agreement": "Every method puts the defect's binding energy to the wall within 0.02 of zero. The methods agree on the sign of the barrier of the step through the defect, as the mean of its two directions, less the clean wall's, and span 11% of the largest value. The methods agree on the sign of the highest climb to pass the defect, in the harder direction, less the clean wall's barrier, and span 10% of the largest value.", "as_the_wall_passes": {"states": ["defect deep in A", "wall 3.7 Å below the defect", "top of band 1", "wall 0.9 Å below the defect", "top of band 2", "wall 1.8 Å above the defect", "top of band 3", "wall 4.6 Å above the defect", "defect deep in B"], "energies_eV": {"r²SCAN+rVV10": [0.0, -0.007, 3.539, 0.018, 3.665, 0.101, 3.469, 0.002, 0.0], "r²SCAN": [0.0, -0.008, 3.519, 0.023, 3.652, 0.099, 3.445, 0.003, 0.0], "PBEsol": [0.0, -0.007, 3.4, 0.019, 3.518, 0.095, 3.333, 0.003, 0.0], "LDA": [0.0, -0.007, 3.556, 0.018, 3.677, 0.099, 3.488, 0.003, 0.0], "HSE06": [0.0, -0.007, 3.521, 0.03, 3.663, 0.096, 3.451, 0.002, 0.0]}}, "in_r²SCAN+rVV10": {"clean_wall_energy_mJ_per_m2": 343, "single_domain": {"lattice_Å": {"a": 3.177, "c": 5.174}, "change_of_polarisation_as_the_wall_passes_by_Berry_phases_µC_per_cm2": 268.4}, "deep_in_A": {"In in place of Ga": {"distances_to_the_nearest_counter_ions_Å": [2.1, 2.1, 2.1, 2.11, 3.19], "Bader_charge": 1.58}, "furthest_move_of_a_host_atom": "N, by 0.17 Å"}, "deep_in_B": {"In in place of Ga": {"distances_to_the_nearest_counter_ions_Å": [2.1, 2.1, 2.1, 2.11, 3.19], "Bader_charge": 1.58}, "furthest_move_of_a_host_atom": "N, by 0.17 Å"}, "at_the_lowest_of_the_wall's_places": {"In in place of Ga": {"distances_to_the_nearest_counter_ions_Å": [2.1, 2.1, 2.11, 2.11, 3.2], "Bader_charge": 1.58}, "furthest_move_of_a_host_atom": "N, by 0.18 Å"}}, "from_the_last_filled_level_to_the_first_empty_one_on_the_k-mesh_deep_in_A_deep_in_B_and_at_the_lowest_place_eV": {"r²SCAN+rVV10": [3.26, 3.26, 3.26], "HSE06": [4.09, 4.09, 4.09], "with_the_walls_and_no_defect": {"r²SCAN+rVV10": 3.28, "HSE06": 4.11}}, "structure_in_r²SCAN+rVV10": {"about": "The atoms within 3.9 Å of the defect at the lowest of the wall's places, in Å from it.", "atoms": ["In 0.000 0.000 0.000", "N -0.688 1.711 1.001", "N -0.688 -1.711 1.001", "N 2.110 0.000 -0.003", "N -0.699 0.000 -1.994", "Ga -0.022 -1.605 -2.763", "Ga -0.022 1.605 -2.763", "N -3.198 0.000 0.002", "Ga 0.007 3.201 0.017", "Ga 0.007 -3.202 0.017", "Ga -2.616 -1.612 0.936", "Ga -2.617 1.612 0.936", "Ga 2.628 -1.603 0.928", "Ga 2.628 1.603 0.929", "Ga -2.618 0.000 -1.874", "Ga 2.627 0.000 -1.868", "Ga 0.002 -1.612 2.794", "Ga 0.002 1.612 2.794", "N -0.641 -3.174 -1.829", "N -0.641 3.174 -1.829", "N 1.963 -1.586 -2.733", "N 1.963 1.586 -2.733", "N 1.955 3.174 0.003", "N 1.955 -3.174 0.002", "N -0.631 0.000 3.679", "N 1.954 -1.591 2.756", "N 1.954 1.591 2.756"]}, "run_times": ["r²SCAN+rVV10 relaxation of the unit cell in our DFT code, with starts or steps proposed by the learned potential PET-MAD, and its Berry phases (4 atoms): 25 s on 8 vCPUs (AMD EPYC).", "r²SCAN+rVV10 relaxations and elastic bands of a clean wall in our DFT code, with starts or steps proposed by the learned potential PET-MAD (36 atoms): 317 s on 8 vCPUs (AMD EPYC).", "r²SCAN+rVV10 single points in our DFT code, with a search for lower electronic states (36 atoms): 57 s on 8 vCPUs (AMD EPYC).", "r²SCAN+rVV10 relaxations and elastic bands of the clean wall in the defect's cell, in our DFT code, with starts or steps proposed by the learned potential PET-MAD (216 atoms): 1,372 s on 32 vCPUs (AMD EPYC).", "r²SCAN+rVV10 relaxations of the defect with the wall at one place, in our DFT code, with starts or steps proposed by the learned potential PET-MAD, 6 runs (216 atoms): 127 to 152 s each on 16 vCPUs (AMD EPYC).", "r²SCAN+rVV10 relaxations in our DFT code, where the defect's forms at the wall's places differed, from each other's: 5 s on 16 vCPUs (AMD EPYC).", "r²SCAN+rVV10 elastic bands of one step of the wall, in our DFT code, with starts or steps proposed by the learned potential PET-MAD, 3 runs (216 atoms): 912 to 1,047 s each on 16 vCPUs (AMD EPYC).", "r²SCAN+rVV10 single points in our DFT code, with a search for lower electronic states, 2 runs (216 atoms): 288 to 400 s each on 16 vCPUs (AMD EPYC).", "r²SCAN relaxation of the unit cell in our DFT code, with starts or steps proposed by the learned potential PET-MAD, and its Berry phases (4 atoms): 25 s on 8 vCPUs (AMD EPYC).", "r²SCAN single points in our DFT code, with a search for lower electronic states, 2 runs (216 atoms): 179 to 349 s each on 16 vCPUs (AMD EPYC).", "PBEsol relaxation of the unit cell in our DFT code, with starts or steps proposed by the learned potential PET-MAD, and its Berry phases (4 atoms): 22 s on 8 vCPUs (AMD EPYC).", "PBEsol single points in our DFT code, with a search for lower electronic states, 2 runs (216 atoms): 154 to 288 s each on 16 vCPUs (AMD EPYC).", "LDA relaxation of the unit cell in our DFT code, with starts or steps proposed by the learned potential PET-MAD, and its Berry phases (4 atoms): 28 s on 8 vCPUs (AMD EPYC).", "LDA single points in our DFT code, with a search for lower electronic states, 2 runs (216 atoms): 149 to 300 s each on 16 vCPUs (AMD EPYC).", "HSE06 relaxation of the unit cell in our DFT code, with starts or steps proposed by the learned potential PET-MAD (4 atoms): 28 s on 8 vCPUs (AMD EPYC).", "HSE06 single points in our DFT code, with a search for lower electronic states (216 atoms): 109 s on one H200.", "HSE06 single points in our DFT code, with a search for lower electronic states (216 atoms): 212 s on one H100."]}